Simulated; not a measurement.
{"formula": "Ba3In", "space_group": "P6_3/mmc", "property": "Bader charges", "method": {"name": "r²SCAN, with Bader's analysis of the density", "program": "our DFT code", "known_error": "In our tests on over 100 crystals, our DFT code's and VASP's mean charges of an element differed by 0.01 e in the median, and by about 0.3 e at most, in perchlorates, where our DFT code's match a calculation with all the electrons."}, "notes": ["A Bader charge is not an oxidation state: in a salt it's usually smaller, and in an alloy it also counts how the atoms share the space.", "Our own script averages the atoms' charges, and gives any maximum of the density on a bond between two like atoms of a non-metal or metalloid to those atoms."], "caution": "Some of these results are doubtful; see the notes after them.", "structure": {"cell": {"a": 8.233, "c": 6.114}, "sites": [["Ba", "6h", 0.8198, 0.6396, 0.25], ["In", "2c", "1/3", "2/3", 0.25]], "relaxed_in": "r²SCAN", "starting_structure": "a guess, made by putting other elements into another crystal's structure, and relaxing or resizing it with learned potentials"}, "values": {"mean_charges_e": null}, "ground_state": {"method": "r²SCAN", "program": "our DFT code", "energy_above_hull_meV_per_atom": 58, "magnetic_order": "ferromagnetic", "kind_of_order_is_decided_in_this_method": false}, "notes_on_the_results": {"notes": ["A run for this analysis departs from the ground state's: a moment differs by 0.82 μB. So one of the two isn't converged, or they are in different states. For that reason its figures, which follow, don't count as the crystal's values.", "Bader charges, in e, as each element's mean: Ba +0.76 and In −2.12.", "The density has maxima away from the nuclei, whose 0.17 electrons per formula unit belong to no atom.", "The atoms' regions have mean volumes, in Å³, of: Ba 38.2 and In 61.5.", "The remaining notes are on the crystal's structure and ground state.", "The crystal lies 58 meV per atom above another structure of this formula, one from OQMD in space group P6_3/m.", "The magnetic order is undecided, since a rougher run with opposed spins, which are slight within the atomic spheres, ended near or below parallel spins and wasn't followed up. DFT often gives a metal weak moments that the real one lacks, so this one's may not be real."]}, "run_times": {"this_property": ["Our DFT code, r²SCAN single point with Bader charges, 2 runs (8 atoms, 288 k-points, spin-polarised): 2.0 to 2.4 min each on 4 vCPUs (Intel Xeon)."]}}